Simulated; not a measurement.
{"series": "The resistivity of foreign atoms between the sites of Sc2Al", "what_changes": "the foreign element", "about": "These values are gathered from the members' own records, and the series may have further members that aren't given here. A pair of members is compared in the methods that have both. The methods disagree on it if two put it in opposite orders, each by more than any stated margin, and it's otherwise too close to tell if one is within that margin. Signs are counted likewise. A percentage is null where the mean size is within the margin. Agreement between methods doesn't show that they're right.", "quantities": [{"quantity": "the added resistivity in the dilute limit, in µΩ·cm per at.%, as a mean over directions", "methods_and_checks": ["The cold residual resistivity of a lone relaxed defect, by plane-wave PAW DFT, with no spin–orbit coupling. This method passed its lab check on elemental metals. The main method differed from the measured residual resistivities of 67 solutes and vacancies, in 12 elemental metals, by 30% on average, where our limit for passing is 35%. The 6 vacancies were off by a factor of 1.6 on average (5 too high), and the 12 solutes in cobalt by a factor of 1.6 on average (11 too low). The worst was a magnetic solute, too low by a factor of 4.9 in r²SCAN, but within a quarter in three other functionals. The main method differed from 6 less certain values, among them Ru's only two, by a factor of 2.3 on average. We found no measurement for Rh, Ir or a compound."], "members": [{"member": "C"}, {"member": "N"}, {"member": "O"}, {"member": "Cl"}]}]}